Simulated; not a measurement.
{"formula": "C14H8CuN4S2", "space_group": "C2/c", "property": "band gap", "method": {"name": "HSE06, without phonons or spin–orbit coupling", "program": "dft", "known_error": "In our tests on 44 magnetic insulators of 3d metals, HSE06 missed the measured gap, mostly an edge of absorption, by 0.7 eV on average, and was usually too wide."}, "notes": ["The least direct gap is taken within one spin.", "Excitations within a partly filled d shell can absorb light far below this gap.", "Coordinates of k are in the reciprocal axes of the conventional cell.", "The remaining notes are on the crystal's structure and ground state.", "r²SCAN+rVV10 can choose the wrong magnetic order, or give one to a crystal that really has none."], "caution": "The crystal's structure or ground state is in some doubt; see the notes after the results.", "values": {"band_gap_eV": 2.96, "gap_type": "between opposite spins", "valence_top_at": "zone-boundary point k = (0.5, 0.5, −0.5)", "conduction_bottom_at": "Γ", "least_direct_gap_eV": 3.01, "least_direct_gap_at": "Γ", "sizes_of_the_largest_moments_within_atomic_spheres_μB": {"Cu": 0.75}}, "structure": {"cell": {"a": 13.814, "b": 10.087, "c": 10.305, "beta": 113.07}, "sites": [["Cu", "4e", 0, 0.1167, 0.25], ["C", "8f", 0.0363, 0.3698, 0.7206], ["C", "8f", 0.0375, 0.388, 0.2186], ["C", "8f", 0.0752, 0.4911, 0.6881], ["C", "8f", 0.1118, 0.0639, 0.6129], ["C", "8f", 0.1393, 0.2648, 0.1318], ["C", "8f", 0.1489, 0.5021, 0.1253], ["C", "8f", 0.1805, 0.38, 0.0974], ["N", "8f", 0.0705, 0.0141, 0.6808], ["N", "8f", 0.0693, 0.2685, 0.1904], ["H", "8f", 0.0653, 0.2771, 0.6966], ["H", "8f", 0.1629, 0.1672, 0.1113], ["H", "8f", 0.1796, 0.4071, 0.5995], ["H", "8f", 0.2382, 0.3726, 0.0506], ["S", "8f", 0.1714, 0.135, 0.524]], "relaxed_in": "r²SCAN+rVV10", "starting_structure": "a measured one from the Crystallography Open Database"}, "ground_state": {"method": "r²SCAN+rVV10", "program": "dft", "energy_above_hull_meV_per_atom": 228, "band_gap_eV": 1.21, "magnetic_order": "ferromagnetic", "kind_of_order_is_decided_in_this_method": false}, "notes_on_the_results": {"notes": ["The valence top is in the minority spin, and the conduction bottom in the other.", "The remaining notes are on the crystal's structure and ground state.", "The magnetic order is undecided, since the lowest states are too close to rank with confidence.", "The gap depends on the order: in r²SCAN+rVV10 and on the same k-points, another state, with opposed spins and no net moment, has a gap that is 0.06 eV wider."]}, "run_times": {"this_property": ["HSE06 single point with band energies (58 atoms, 12 k-points, bands at 3 k-points, spin-polarised): 81 s on 32 vCPUs (Intel Xeon)."]}}